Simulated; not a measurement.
{"formula": "MnGeTeO6", "space_group": "P312", "property": "orbital make-up of the electronic states", "method": {"name": "r²SCAN+U (U = 1.7 eV on Mn), with Löwdin's projections of the states", "program": "our DFT code", "known_error": "In our tests on eleven compounds of Cr to Ni, VASP's U, which acts on other orbitals than our DFT code's, gave the d states 1 to 9 points more of the valence edge, in one made the lowest empty state another band's, and moved the d states' centre up by up to 0.4 eV and the anion's p down by up to 0.6 in the five where those were compared, while another choice of orbitals often changes a share by 10 to 60% of itself."}, "notes": ["Our DFT code projects the states on free atoms' orbitals, made orthogonal by Löwdin's method, and our own script averages over energy, so counts and shares are approximate.", "A shell's centre is the mean energy of the middle 80% of its filled states, over all its element's atoms, and its marks are the means around their 10% and 90% points. Its count includes its share of the bonds, so a formally empty shell has one too.", "What a shell has below the lowest energy that is counted, as in the 2s bands of N, O and F, is left out, so its count can be short.", "Energies are from the valence-band top, and states are counted down to −12 eV, or −17 for Ge 4s and Te 5s. A shell may have gaps between its marks, so its centre is a mean and needn't be a level. Weight in a distant band can pull a mark far out, and the centre too.", "The U lowers the filled states of the shell that it acts on and raises the empty ones, so these figures depend on its size.", "The shares of the highest filled and the lowest empty state are means over any states that are degenerate with them. Those within 0.3 eV can differ, since a flatter band nearby can outweigh that state.", "These states are calculated without spin–orbit coupling, which would split Te 5p.", "The remaining notes are on the crystal's structure and ground state.", "In our tests on oxides of divalent Mn or Ni, the gap in r²SCAN with a U was mostly too narrow, by up to 1.8 eV.", "r²SCAN+U can choose the wrong magnetic order, or give one to a crystal that really has none."], "caution": "Some of these results are doubtful; see the notes after them.", "values": {"filled_shells": {"Mn 3d": {"electrons_per_atom": 5.1, "centre_eV": -1.88, "lower_mark_eV": -4.1, "upper_mark_eV": -0.2}, "Ge 4s": {"electrons_per_atom": 0.6, "centre_eV": -8.42, "lower_mark_eV": -10.8, "upper_mark_eV": -7.2}, "Ge 4p": {"electrons_per_atom": 0.9, "centre_eV": -5.43, "lower_mark_eV": -6.9, "upper_mark_eV": -3.5}, "Te 5s": {"electrons_per_atom": 0.7, "centre_eV": -10.47, "lower_mark_eV": -11.1, "upper_mark_eV": -8.5}, "Te 5p": {"electrons_per_atom": 1.3, "centre_eV": -6.22, "lower_mark_eV": -7.0, "upper_mark_eV": -4.0}, "O 2p": {"electrons_per_atom": 5.0, "centre_eV": -3.5, "lower_mark_eV": -7.0, "upper_mark_eV": -1.4}}, "shares_within_0.3_eV_of_the_valence_band_top_percent": {"Mn 3d": 55, "O 2p": 39, "the rest": 4}, "shares_within_0.3_eV_of_the_conduction_band_bottom_percent": {"O 2p": 27, "Te 5s": 24, "Ge 4s": 9, "the rest": 40}, "shares_of_the_highest_filled_state_percent": {"Mn 3d": 53, "O 2p": 42, "the rest": 4}, "shares_of_the_lowest_empty_state_percent": {"Te 5s": 23, "O 2p": 23, "Ge 4s": 9, "the rest": 44}}, "structure": {"cell": {"a": 5.012, "c": 4.697}, "sites": [["Mn", "1a", 0, 0, 0], ["Ge", "1d", "1/3", "2/3", 0.5], ["Te", "1f", "2/3", "1/3", 0.5], ["O", "6l", 0.0045, 0.3655, 0.7235]], "relaxed_in": "r²SCAN+U (U = 1.7 eV on Mn)", "starting_structure": "a calculated one from the Open Quantum Materials Database"}, "ground_state": {"method": "r²SCAN+U", "program": "our DFT code", "energy_above_hull_meV_per_atom": 0, "magnetic_order": "antiferromagnetic"}, "notes_on_the_results": {"notes": ["The rest of the states lies in shells that aren't named, such as most elements' outer s, or in no orbital, as between the atoms. At the conduction-band bottom it is so large that the named shells are a poor description. Most metals' empty p shells aren't projected on, so their neighbours' counts and shares take in part of that weight."]}, "run_times": {"this_property": ["Our DFT code, r²SCAN+U single point with density of states (36 atoms, 4×4×4 k-mesh, 9×9×9 k-mesh for the density of states, spin-polarised): 8.4 min on 16 vCPUs (AMD EPYC)."]}}